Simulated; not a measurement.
{"formula": "WTe2", "space_group": "C2/m", "property": "one free layer's structure and bands, and the energy to peel it off the crystal", "method": {"name": "r²SCAN+rVV10", "program": "dft", "known_error": "In our tests its exfoliation energies lay within the wide scatter of measurements for three crystals and 35% under the one measurement for a fourth, and of gapless layers only graphene has been compared, whose work function it put 0.3 eV too low."}, "notes": ["The layer's values leave out spin–orbit coupling.", "The shortest contact between the crystal's layers is Te–Te.", "The layer was relaxed with about 14 Å of vacuum between its images, keeping its symmetry, and wasn't tested for distortions or unstable vibrations. Its cell is converged to about 0.3% by its stress, with any steps made between relaxations in fixed cells.", "The space group and the ground state are the bulk crystal's, as are the sizes of the errors in the later notes, though their warnings about the method hold for the layer too."], "caution": "Some of these results are doubtful; see the notes after them.", "values": {"exfoliation_energy_meV_per_Å2": 20.8, "exfoliation_energy_meV_per_atom": 76, "layer_band_gap_eV": 0.0, "layer_states_at_fermi_level_per_eV_per_atom": 0.13, "layer_band_overlap_eV": 0.06, "layer_work_function_eV": 4.64, "layer_magnetic_order": "none", "layer_thickness_between_outermost_nuclei_Å": 4.15, "layer_strain_when_freed_percent": {"least": -0.3, "greatest": 0.0}, "layer_spacing_in_the_crystal_Å": 7.22, "shortest_contact_between_layers_Å": 4.06}, "structure": {"free_layer": {"layer_group_in_its_standard_setting": "p2_1/m11", "cell": {"a": 3.485, "b": 6.281, "gamma": 90.0}, "columns": ["element", "x", "y", "height_Å"], "atoms": [["W", 0.25, 0.8217, -0.1], ["W", 0.75, 0.1783, 0.1], ["Te", 0.75, 0.9191, -2.073], ["Te", 0.25, 0.4272, -1.468], ["Te", 0.75, 0.5728, 1.468], ["Te", 0.25, 0.0809, 2.073]], "relaxed_in": "r²SCAN+rVV10"}, "bulk_crystal": {"cell": {"a": 14.797, "b": 3.494, "c": 6.281, "beta": 102.77}, "sites": [["W", "4i", 0.243, 0, 0.3185], ["Te", "4i", 0.1488, 0, 0.8745], ["Te", "4i", 0.3938, 0, 0.6567]], "relaxed_in": "r²SCAN+rVV10", "starting_structure": "a calculated one from the Alexandria database"}}, "ground_state": {"method": "r²SCAN+rVV10", "program": "dft", "energy_above_hull_meV_per_atom": 0, "magnetic_order": "none"}, "notes_on_the_results": {"notes": ["The layer's bands overlap only slightly, and the method makes gaps too narrow, so the real layer may have one.", "The remaining notes are on the crystal's structure and ground state.", "The ground state's bands, in r²SCAN+rVV10, touch or overlap only slightly, and that functional can close a real gap."]}, "run_times": {"this_property": ["r²SCAN+rVV10 single point, 9 runs (6 atoms): from 12 s (144 k-points, spin-polarised, cell with vacuum) to 27 s (1,296 k-points) on 16 vCPUs (AMD EPYC), summing to 3.3 min.", "r²SCAN+rVV10 single point, 2 runs (6 atoms, 144 k-points, cell with vacuum): 21 to 27 s each on 4 vCPUs (AMD EPYC).", "r²SCAN+rVV10 relaxation in a fixed cell, 4 runs (6 atoms, 144 k-points, cell with vacuum): from 11 s to 15 s (both of those: 4 steps) on 16 vCPUs (AMD EPYC), summing to 50 s.", "r²SCAN+rVV10 single point with band energies, 3 runs (6 atoms, 144 k-points, cell with vacuum): from 11 s (bands at 27 k-points) to 18 s (bands at 188 k-points) on 16 vCPUs (AMD EPYC), summing to 42 s.", "Together these used 80 vCPU-minutes."]}}